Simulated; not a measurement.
{"formula": "Bi2O2(SeO3)", "space_group": "Aem2", "property": "point defect", "of": {"defect": "Mg on Bi's site", "site": ["Bi", "4c", 0.379, 0.25, 0.4682]}, "method": {"name": "HSE06 supercell at one k-point, with the atoms held where r²SCAN+rVV10 left them after a search in PBEsol, and corrected for its size", "program": "VASP 6.6.1, with our DFT code for the band gap and the permittivities, and pydefect 0.10.1 for the correction", "known_error": "Only two deep acceptors' levels were checked, which were 0.06 and 0.13 eV deeper than measured; it binds localised holes less deeply than our study in r²SCAN, by up to 2 eV in the widest gaps."}, "notes": ["In such a compound of Bi, HSE06's gap may be too wide as well as too narrow, and the levels' depths err with it.", "The remaining notes are on the crystal's structure and ground state.", "Without spin–orbit coupling, a wide gap in r²SCAN+rVV10 of an oxide of Bi is typically within about 10% of the measured edge of absorption.", "With spin–orbit coupling a gap in r²SCAN+rVV10 is usually too narrow, so it needn't be nearer the real one than the gap without."], "caution": "Some of these results are doubtful; see the notes after them.", "structure": {"cell": {"a": 11.324, "b": 16.244, "c": 5.475}, "sites": [["Bi", "4c", 0.1193, 0.25, 0], ["Bi", "4c", 0.379, 0.25, 0.4682], ["Bi", "8d", 0.1113, 0.0851, 0.4653], ["Se", "8d", 0.3599, 0.0852, 0.9533], ["O", "4a", 0, 0, 0.2499], ["O", "4c", 0.2045, 0.25, 0.3635], ["O", "8d", 0.0109, 0.1625, 0.1958], ["O", "8d", 0.2301, 0.0548, 0.0796], ["O", "8d", 0.3029, 0.1565, 0.7525], ["O", "8d", 0.4221, 0.1452, 0.1732]], "relaxed_in": "r²SCAN+rVV10", "starting_structure": "a measured one from the Crystallography Open Database"}, "values": {"host_band_gap_eV": 4.06, "stable_charges": [1, -1], "transition_levels": [{"charges": "+1/-1", "above_valence_band_eV": 0.64, "below_conduction_band_eV": 3.42}]}, "ground_state": {"method": "r²SCAN+rVV10", "program": "our DFT code", "energy_above_hull_meV_per_atom": 0, "magnetic_order": "none"}, "notes_on_the_results": {"notes": ["Charges from +1 to −1 were calculated, in a supercell of 96 atoms whose images lie 11.3 Å apart. There, at one mean-value k-point, away from Γ, VASP relaxed nine defect structures with PBEsol, and then, with r²SCAN+rVV10, the best at each charge that the defect held. A relaxation stops, often at its first step in the second functional, once it is predicted to gain under 4 meV more in the first or 8 meV in the second, and that gain is counted. One that runs out of steps may have up to 50 meV left. The size correction (after Kumagai and Oba) uses a static permittivity taken as 14 to 117 by axis. In our DFT code's perturbation theory with r²SCAN a polar vibration is too near zero in frequency to fix the permittivity, and that vibration is taken as real and very soft. Of three sites it is on the one that is lowest at a charge of −1, by 0.02 and 0.14 eV in PBEsol. Its other charges were started only there, and on another site its levels may differ.", "VASP then ran HSE06 on four of the defect's structures and on the perfect cell, with the atoms held. Those are the states that were stable in r²SCAN or might become so, and the hybrid hasn't tested any other charge. The valence-band top is the perfect cell's highest level, moved by r²SCAN's step from its k-point to the true top, and the gap of 4.1 eV is HSE06's by our DFT code. These values leave out spin–orbit coupling, which narrows the ground state's gap by 0.34 eV.", "As the Fermi level rises through the gap, the defect's charge goes from +1 to −1. (+1/−1) lies 0.64 eV above the valence-band top and 3.42 eV below the conduction-band bottom. It takes more than one electron at once (negative U), and there the charge 0 lies 0.18 eV higher.", "Counting from the valence-band top, the study from r²SCAN+rVV10's energies, in the same gap, has (0/−1) at 0.71 eV. That study's energy at a charge of 0 isn't plain r²SCAN's, whose self-interaction tends to spread a carrier. The trapped hole's energy is taken from its orbital, as calculated in the same structure without that carrier.", "At a charge of −1, it has 5 O at 1.93 to 2.13 Å, where Bi had 5 O at 2.06 to 2.40 Å, and lies 0.3 Å off the site. At a charge of +1, it has 5 O at 1.97 to 2.12 Å, where Bi had 5 O at 2.06 to 2.40 Å, and lies 0.3 Å off the site.", "With self-interaction taken out, the study in r²SCAN traps a hole 0.71 eV from the valence-band top, at a charge of 0. Methods can differ by half an eV or more on such a carrier, even on one structure.", "Places off the site weren't searched at a charge of −1, and so small an ion may lie lower at one. This Mg has no valence electron left to give once the defect's charge is −1, so at +1 the further holes are on the host's atoms, some of which may have formed a new bond. Only the nearest neighbours are listed, so longer bonds may be left out.", "The remaining notes are on the crystal's structure and ground state.", "The ground state's band edges weren't searched for again with spin–orbit coupling, so its gap with that may be too wide."]}, "run_times": {"this_property": ["Our DFT code, r²SCAN single point, 2 runs (32 atoms): 33 s (24 k-points) and 1.7 min (96 k-points) on 4 vCPUs (Intel Xeon 6975P-C).", "Our DFT code, r²SCAN single point with band energies, 4 runs (32 atoms): from 38 s (24 k-points, bands at 15 k-points) to 1.9 min (24 k-points, bands at 50 k-points) on 4 vCPUs, summing to 4.9 min.", "Our DFT code, HSE06 single point with band energies (32 atoms, 12 k-points, bands at 3 k-points): 2.4 min on 16 vCPUs (AMD EPYC).", "Our DFT code, r²SCAN DFPT Γ-point phonons, permittivity and Born charges with their ground state (32 atoms, 24 k-points, further k-points of its own for the field's response): 2.2 min on 16 vCPUs (AMD EPYC).", "Our DFT code, r²SCAN DFPT Γ-point phonons with their ground state (32 atoms, 80 k-points): 7.8 min on 16 vCPUs (Intel Xeon).", "pydefect, finite-size charge corrections, 21 runs: 2 to 5 s each on 4 vCPUs (AMD EPYC), summing to 63 s.", "Its runs, timed or not, include those on the perfect crystal, and the semilocal search for the defect's structures."]}}